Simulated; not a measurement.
{"title": "A matched pair for the selective deposition of HfO₂: Hf(NMe₂)₄, with SiMe₃(NMe₂) as the inhibitor, on W(110) and on bare HfO₂", "precursor": "Hf(NMe₂)₄ [tetrakis(dimethylamido)hafnium]", "inhibitor": "SiMe₃(NMe₂) [(dimethylamino)trimethylsilane]", "co-reactant": "H₂O [water]", "series": ["Selective deposition: Hf(NMe₂)₄ [tetrakis(dimethylamido)hafnium], after SiMe₃(NMe₂) [(dimethylamino)trimethylsilane], on two surfaces. The first is bare W(110), and the second is each member in turn"], "method": "Plane-wave PAW DFT, on periodic slabs. Learned potentials quenched any glass and proposed the poses and paths, and r²SCAN+rVV10 refined the lowest, so it gives the structures, bond lengths and charges. The other functionals' energies are single points on those structures, with hybrids only where the slab has a gap. A lower pose or path may exist, and only a few sorts of first reaction were searched. On a layer those were up to three sorts at what is left of the surface, and one attack on the inhibitor.", "known_errors": "Such calculations failed our test of whether they predict a measured selectivity. A kinetic rule, which we fixed beforehand, turned their energies into a call of growth on one surface, on the other, or with no selectivity. It was right for 22 of 50 published cases (44%), where always saying “no selectivity” is right for 25. Of the 25 selective cases it got 6 and had 3 backwards, and it called 9 of the other 25 selective. Where all the functionals agreed it was right for 19 of 38. On 24 further cases it got 11, as does that same guess. This tests the slabs, the energies and that rule together, and says nothing of any one energy's accuracy. The simpler comparisons of rates that are given here weren't tested themselves, and neither they nor the methods' agreement should be read as a forecast of whether or where a film grows. Each surface is one small, ideal patch, which is taken to stay as it is. A rate is that of the most reactive site that was found, however scarce, so a face with few such sites can seem as reactive as one with many. Steps, grain boundaries, dirt, later reactions, the precursor's decomposition in the gas and the growth of nuclei are left out, so a ratio of first steps' rates isn't a film's selectivity. This method's transition states missed our check against measurements: r²SCAN+rVV10 put 18 of 19, mostly of small molecules on silicon and metals, lower against the gas than experiments do, and was off by 0.38 eV on average (76% of their mean size, or 3.7 decades in a rate at 250 °C), and rev-vdW-DF2 by 0.30 eV (59%). A second check judged r²SCAN+rVV10's mean errors by pass marks that we fixed beforehand. Its measurements are mostly of small molecules, and its desorptions mostly of weakly bound ones, near 200 K. The 55 free-energy barriers to desorption from metals were 22% off, mostly too high, which passes, but is no better than guessing one value for all (rev-vdW-DF2 was 30% off, mostly too low, and misses). Without Au and Ag r²SCAN+rVV10's error is 32%, which would miss. The 31 on bare oxides and graphite were 18% off, which passes (rev-vdW-DF2 was 29% off, and misses). The 20 prefactors of desorption were 1.5 decades off, mostly too high, which only just passes, but is no better than guessing one value for all. The 16 free-energy barriers to a first reaction on metals were 26% off, mostly too low, which misses (rev-vdW-DF2 was 26% off, mostly too low, and misses). The 14 free-energy barriers to a layer's decomposition on metals were 51% off, mostly too high, which misses, and is no better than guessing one value for all (rev-vdW-DF2 was 50% off, and misses). The worst was four times too high, in a perfect layer that left its fragments no free site, and 3 more layers gave no value. The 10 chances that a precursor reacts at a collision were 4.2 decades off, too high in 8, which misses, and is no better than guessing one value for all (rev-vdW-DF2 was 4.0 decades off, too high in 8, and misses). About half of those references are our estimates from the dose that saturates a face, whereas the calculation is for its best site. The 12 chances that H₂ or CH₄ reacts at a collision with a metal were 1.6 decades off, too high in 12, which passes (rev-vdW-DF2 was 1.0 decades off, too high in 10, and passes). The 43 full layers' densities were 27% off, which misses. On metals the outcome was right for 42 of 43 molecules that react on heating, and 18 of 27 that leave whole, which misses. Another 5 of its slowest cases hadn't ended. No rate was checked for a precursor of Mo, Ru or Hf, on a native oxide, or for any precursor on a layer.", "definitions": "Energies are electronic ones, in eV, with no zero-point term. A binding energy, a top and a reaction energy count from the surface and the molecule apart, and are negative where they lie lower. A reaction's top is its highest saddle, or what stands in for one, and its products may lie higher still. Its barrier is that top above the whole molecule's bound state, as it's given. No barrier was searched between that state and the gas or a path's start, so the desorption barrier is taken as the binding's size. A reaction's values are those of the site where its path was followed, and its product may lie lower at another. A table of the fastest reaction's rates takes each method's own fastest at each temperature. But on a layer each reaction's way in from the gas was followed too, and gives the top where it's the harder step. A layer's loss counts from the intact layer, with any co-reactant apart. It's that of one of the better-held molecules, so a weaker one may go sooner, and the last ones later. A method that has no value for it is given r²SCAN+rVV10's in the fates. Those and the uptakes are a freshly dosed layer's, before any co-reactant. A star marks what is bound to the surface, and ·H a molecule or ligand that has taken up a hydrogen.", "rates": {"about": "Rates are by transition-state theory, from each named method's energies on r²SCAN+rVV10's structures, with a value for each temperature. The spread is the range of the methods' logarithms. rev-vdW-DF2 and optB88-vdW are close kin, so their agreement shows little. Gases are ideal, with their translation, rigid rotation, symmetry number and spin. Calculated vibrations are r²SCAN+rVV10's harmonic ones, of the whole molecule and of the surface's light atoms that it engages. A small imaginary one counts as real, and any under 50 cm⁻¹ is raised to that. Estimated vibrations come from a rule of ours, which turns a gas's rigid motions into soft vibrations and is fitted to calculated ones, so their prefactors are only typical ones. On 919 calculated states, most of them outside that fit, it misses the free energy's thermal part by 12% on average (about 13-fold in a rate at 280 °C), and by far more with bulky ligands, so it's shifted to match a like calculated state where there is one. For a bulky precursor that is bonded or reacting on an insulator's layer, that shift instead comes from fits of ours to how tightly its structure is held, made on about 4,000 calculated states. With each face left out in turn, they miss those states' thermal part by 5% on average (about threefold in a rate at 250 °C). They're less sure in the most crowded states, and at a top that is no saddle. On a conductor's layer the same fits are used, and are less sure, since they were made on insulators. They're corrected there by half of their mean miss on the clean face, for that precursor or else for others. Every site is taken to cover 0.2 nm², to match the calculated one, to ignore its neighbours and to trap each molecule that strikes it while it's empty. Desorption follows from that by detailed balance. “At once” marks a constant over kT/h, about 10¹³ s⁻¹, where this theory fails and no spread is given. A reaction's rate is how fast an unreacted site is converted for good, if that were its only reaction. A product can fall back until its by-product leaves, or until a further step uses it up, which is assumed to take a second. Only the time that a site spends unreacted is counted, so a rate can exceed that step's. A layer's group that leaves as a molecule counts as lost only once it's in the gas. An H atom that splits off an arriving molecule on a metal is assumed not to return. The rate includes the wait for a molecule, so it can't exceed the collisions, and methods that all reach that limit may still differ on the barrier. Tunnelling, other conformers and a weakly bound molecule's free gliding are left out, so the spread isn't the whole error. These are single steps on an ideal face, and not rates of growth.", "celsius": [150, 250, 350], "pressures_Pa": {"precursor": 10, "inhibitor": 100, "co-reactant": 100}}, "surfaces": {"W(110)": {"is": "bare W(110)", "work_function_eV": {"r²SCAN+rVV10": 4.99}}, "bare HfO₂": {"is": "bare amorphous HfO₂", "note": "This is one patch of 1.2 nm² of one glass, whose sites differ from each other and from other patches'.", "slab's_band_edges_from_the_vacuum_eV": {"r²SCAN+rVV10": {"highest_filled": -7.09, "lowest_empty": -2.8}, "HSE06-D3(BJ)": {"highest_filled": -7.79, "lowest_empty": -2.43}}}}, "precursor_on_the_clean_surfaces": {"W(110)": {"cell": "1.13 nm², 64 atoms before the gas, 3×3 k-points and 510 eV", "whole_molecule": {"held_by": "3 bonds between its Hf and the face's W and 3 bonds between its N and the face's W", "shortest_distances_Å": {"its Hf to the face's W": 2.97, "its N to the face's W": 2.3}, "its_most_stretched_bond": "Hf–N, by 7%", "bader_charge_of_the_bound_molecule_e": -0.37, "binding_energy_eV": {"r²SCAN+rVV10": -4.02, "rev-vdW-DF2": -3.41, "optB88-vdW": -3.36, "spread": "0.66 eV (16%)"}, "vibrations": "calculated", "desorption": {"log10_prefactor_per_second_at_250_C": 23.8, "log10_rate_constant_per_second": {"r²SCAN+rVV10": [-23.7, -14.6, -8.5], "rev-vdW-DF2": [-16.6, -8.8, -3.6], "optB88-vdW": [-15.9, -8.3, -3.2], "spread": [7.8, 6.3, 5.3]}}}, "fastest_reaction_by_r²SCAN+rVV10_at_250_C": {"equation": "Hf(NMe₂)₄ → C₈H₂₃HfN₄* + H*, by C–H scission", "sort": "scission of one of its C–H bonds", "lengths_at_its_top_Å": {"C–H, parting": 1.48}, "bader_charge_of_the_gas's_atoms_at_its_end_e": -1.24, "barrier_eV": {"r²SCAN+rVV10": 0.4, "rev-vdW-DF2": 0.37, "optB88-vdW": 0.44, "spread": "0.07 eV (18%)"}, "vibrations": "calculated", "log10_prefactor_per_second_at_250_C": 13.2}, "log10_rate_of_the_fastest_reaction_per_site_per_second": {"r²SCAN+rVV10": [4.1, 4.1, 4.0], "rev-vdW-DF2": [4.1, 4.1, 4.0], "optB88-vdW": [4.1, 4.1, 4.0], "spread": [0.0, 0.0, 0.0]}, "other_reactions": [{"equation": "Hf(NMe₂)₄ → Hf(NMe₂)₃* + NMe₂*", "doubts": ["Some of these results are doubtful; see the notes after them."], "notes_on_the_results": {"doubts": ["At 250 °C its product mostly falls back.", "One of its bonds parts where no saddle was located, so its saddle is that of another stage."]}}]}, "bare HfO₂": {"cell": "1.19 nm², 93 atoms before the gas, 1×1 k-points and 540 eV", "doubts": ["Some of these results are doubtful; see the notes after them."], "whole_molecule": {"held_by": "1 bond between its Hf and the face's O and 2 bonds between its N and the face's Hf", "shortest_distances_Å": {"its Hf to the face's O": 1.99, "its N to the face's Hf": 2.22}, "its_most_stretched_bond": "Hf–N, by 22%", "bader_charge_of_the_bound_molecule_e": 0.11, "binding_energy_eV": {"r²SCAN+rVV10": -3.91, "rev-vdW-DF2": -3.29, "optB88-vdW": -3.69, "HSE06-D3(BJ)": -4.06, "ωB97M-V": -4.16, "spread": "0.87 eV (22%)"}, "vibrations": "calculated", "desorption": {"log10_prefactor_per_second_at_250_C": 23.3, "log10_rate_constant_per_second": {"r²SCAN+rVV10": [-21.4, -12.9, -7.1], "rev-vdW-DF2": [-14.1, -6.9, -2.1], "optB88-vdW": [-18.7, -10.7, -5.2], "HSE06-D3(BJ)": [-23.1, -14.2, -8.2], "ωB97M-V": [-24.4, -15.2, -9.1], "spread": [10.3, 8.3, 7.0]}}}, "fastest_reaction_by_r²SCAN+rVV10_at_250_C": {"equation": "Hf(NMe₂)₄ → Hf(NMe₂)₃* + NMe₂*", "doubts": ["Some of these results are doubtful; see the notes after them."], "sort": "scission of its Hf–NMe₂ bond", "lengths_at_its_top_Å": {"Hf–N, parting": 3.09, "Hf–O, forming": 1.96, "N–Hf, forming": 2.13}, "bader_charge_of_the_gas's_atoms_at_its_end_e": 0.12, "barrier_eV": {"r²SCAN+rVV10": 0.42, "rev-vdW-DF2": 0.36, "optB88-vdW": 0.34, "HSE06-D3(BJ)": 0.4, "ωB97M-V": 0.38, "spread": "0.08 eV (19%)"}, "reaction_energy_eV": {"r²SCAN+rVV10": -4.5, "rev-vdW-DF2": -3.88, "optB88-vdW": -4.3, "HSE06-D3(BJ)": -4.69, "ωB97M-V": -4.81, "spread": "0.93 eV (21%)"}, "vibrations": "calculated", "log10_prefactor_per_second_at_250_C": 13.4, "notes_on_the_results": {"doubts": ["Its reaction energy is that of a lower form of the product, to which no way was calculated."]}}, "log10_rate_of_the_fastest_reaction_per_site_per_second": {"r²SCAN+rVV10": [4.1, 4.1, 4.0], "rev-vdW-DF2": [4.1, 4.1, 4.0], "optB88-vdW": [4.1, 4.1, 4.0], "HSE06-D3(BJ)": [4.1, 4.1, 4.0], "ωB97M-V": [4.1, 4.1, 4.0], "spread": [0.0, 0.0, 0.0]}, "notes_on_the_results": {"doubts": ["The bound molecule has a bond far longer than in the gas (Hf–N, by 22%), so it's only loosely called whole."]}}}, "inhibitor_on_the_clean_surfaces": {"W(110)": {"cell": "1.13 nm², 64 atoms before the gas, 3×3 k-points and 510 eV", "whole_molecule": {"held_by": "1 bond between its N and the face's W", "shortest_distances_Å": {"its N to the face's W": 2.41}, "its_most_stretched_bond": "Si–N, by 6%", "bader_charge_of_the_bound_molecule_e": -0.08, "binding_energy_eV": {"r²SCAN+rVV10": -1.38, "rev-vdW-DF2": -1.11, "optB88-vdW": -1.14, "spread": "0.27 eV (20%)"}, "vibrations": "calculated", "desorption": {"log10_prefactor_per_second_at_250_C": 19.1, "log10_rate_constant_per_second": {"r²SCAN+rVV10": [3.1, 6.2, 8.3], "rev-vdW-DF2": [6.4, 8.8, 10.5], "optB88-vdW": [6.1, 8.6, 10.2], "spread": [3.3, 2.6, 2.2]}}}, "fastest_reaction_by_r²SCAN+rVV10_at_250_C": {"equation": "SiMe₃(NMe₂) → C₅H₁₄NSi* + H*, by C–H scission", "doubts": ["Some of these results are doubtful; see the notes after them."], "sort": "scission of one of its C–H bonds", "lengths_at_its_top_Å": {"C–H, parting": 1.39}, "bader_charge_of_the_gas's_atoms_at_its_end_e": -1.13, "barrier_eV": {"r²SCAN+rVV10": 0.32, "rev-vdW-DF2": 0.34, "optB88-vdW": 0.43, "spread": "0.11 eV (34%)"}, "top_eV": {"r²SCAN+rVV10": -1.06, "rev-vdW-DF2": -0.76, "optB88-vdW": -0.7, "spread": "0.36 eV (34%)"}, "vibrations": "calculated", "log10_prefactor_per_second_at_250_C": 12.1, "notes_on_the_results": {"doubts": ["Its reaction energy is that of a lower form of the product, to which no way was calculated."]}}, "log10_rate_of_the_fastest_reaction_per_site_per_second": {"r²SCAN+rVV10": [5.4, 5.3, 5.3], "rev-vdW-DF2": [5.4, 5.3, 4.8], "optB88-vdW": [5.4, 5.2, 4.4], "spread": [0.0, 0.1, 0.9]}, "other_reactions": [{"equation": "SiMe₃(NMe₂) → SiMe₃* + NMe₂*", "doubts": ["Some of these results are doubtful; see the notes after them."], "notes_on_the_results": {"doubts": ["No path was found.", "On its path the molecule comes near its periodic image, so the values include that contact."]}}]}, "bare HfO₂": {"cell": "1.19 nm², 93 atoms before the gas, 1×1 k-points and 540 eV", "whole_molecule": {"held_by": "1 bond between its N and the face's Hf", "shortest_distances_Å": {"its N to the face's Hf": 2.37}, "its_most_stretched_bond": "Si–N, by 6%", "bader_charge_of_the_bound_molecule_e": 0.08, "binding_energy_eV": {"r²SCAN+rVV10": -1.8, "rev-vdW-DF2": -1.54, "optB88-vdW": -1.76, "HSE06-D3(BJ)": -1.94, "ωB97M-V": -1.91, "spread": "0.40 eV (22%)"}, "vibrations": "calculated", "desorption": {"log10_prefactor_per_second_at_250_C": 19.0, "log10_rate_constant_per_second": {"r²SCAN+rVV10": [-0.8, 3.0, 5.6], "rev-vdW-DF2": [2.3, 5.5, 7.7], "optB88-vdW": [-0.3, 3.4, 5.9], "HSE06-D3(BJ)": [-2.4, 1.7, 4.5], "ωB97M-V": [-2.1, 2.0, 4.7], "spread": [4.7, 3.8, 3.2]}}}, "fastest_reaction_by_r²SCAN+rVV10_at_250_C": {"equation": "SiMe₃(NMe₂) → SiMe₃* + NMe₂*", "doubts": ["Some of these results are doubtful; see the notes after them."], "sort": "scission of its Si–NMe₂ bond", "lengths_at_its_top_Å": {"Si–N, parting": 2.3, "Si–O, forming": 1.78, "N–Hf, forming": 2.21}, "bader_charge_of_the_gas's_atoms_at_its_end_e": 0.28, "barrier_eV": {"r²SCAN+rVV10": 0.79, "rev-vdW-DF2": 0.89, "optB88-vdW": 0.88, "HSE06-D3(BJ)": 0.8, "ωB97M-V": 0.74, "spread": "0.15 eV (19%)"}, "top_eV": {"r²SCAN+rVV10": -1.01, "rev-vdW-DF2": -0.65, "optB88-vdW": -0.89, "HSE06-D3(BJ)": -1.14, "ωB97M-V": -1.17, "spread": "0.52 eV (51%)"}, "reaction_energy_eV": {"r²SCAN+rVV10": -2.64, "rev-vdW-DF2": -2.24, "optB88-vdW": -2.5, "HSE06-D3(BJ)": -2.84, "ωB97M-V": -2.77, "spread": "0.60 eV (23%)"}, "vibrations": "calculated", "log10_prefactor_per_second_at_250_C": 11.1, "notes_on_the_results": {"doubts": ["A path with a saddle 0.20 eV lower was passed over, for its poorer product or its other stages.", "Its reaction energy is that of a lower form of the product, to which no way was calculated."]}}, "log10_rate_of_the_fastest_reaction_per_site_per_second": {"r²SCAN+rVV10": [2.0, 3.7, 4.4], "rev-vdW-DF2": [0.8, 2.4, 1.7], "optB88-vdW": [0.9, 2.9, 3.5], "HSE06-D3(BJ)": [1.8, 3.6, 4.6], "ωB97M-V": [2.5, 4.2, 4.9], "spread": [1.7, 1.8, 3.2]}}}, "inhibitor_layers": {"W(110)": {"form": "a layer of SiC₅H₁₄N from SiMe₃(NMe₂), held by C–W and N–W bonds (SiMe₃(NMe₂) → SiC₅H₁₄N* + ½ H₂)", "molecules_in_the_cell": 3, "molecules_per_nm2": 2.0, "height_Å": 5.4, "bonds_to_the_face": {"Si–W": {"for_each_molecule": 0.3, "mean_Å": 3.18}, "C–W": {"for_each_molecule": 2.3, "mean_Å": 2.36}, "N–W": {"for_each_molecule": 1.0, "mean_Å": 2.4}}, "share_of_the_face_hidden_from_above": 0.84, "widest_opening_from_above_Å": 1.4, "widest_opening_with_one_missing_Å": 7.0, "loss_by_heat": {"equation": "C₅H₁₄NSi* → CH₂* + C₄H₁₂NSi*", "doubts": ["Only the scission of one of each molecule's Si–C bonds was searched. Its other bonds may part far sooner.", "Some of these results are doubtful; see the notes after them."], "top_eV": {"r²SCAN+rVV10": 0.15, "rev-vdW-DF2": 0.16, "optB88-vdW": 0.23, "spread": "0.08 eV (53%)"}, "vibrations": "calculated and estimated", "log10_rate_of_crossing_its_top_per_molecule_per_second": {"r²SCAN+rVV10": [10.7, 11.0, 11.3], "rev-vdW-DF2": [10.5, 10.9, 11.1], "optB88-vdW": [9.7, 10.2, 10.6], "spread": [1.0, 0.8, 0.7]}, "notes_on_the_results": {"doubts": ["By r²SCAN+rVV10 at 250 °C its product mostly falls back, so its rate of crossing is an upper limit on its decomposing by this path.", "In C₅H₁₄NSi* → CH₂* + C₄H₁₂NSi* nothing was followed to the gas. Its products lie where the path ended, which may be far above their lowest places. So the molecule may decompose nearly as fast as it crosses that top."]}}, "loss_by_H₂O": {"equation": "C₅H₁₄NSi* + H₂O → SiMe₃(NMe₂) + OH*", "doubts": ["Some of these results are doubtful; see the notes after them."], "top_eV": {"r²SCAN+rVV10": 0.29, "rev-vdW-DF2": 0.3, "optB88-vdW": 0.22, "spread": "0.08 eV (28%)"}, "reaction_energy_with_the_by_product_in_the_gas_eV": {"r²SCAN+rVV10": 0.43, "rev-vdW-DF2": 0.32, "optB88-vdW": 0.3, "spread": "0.13 eV (30%)"}, "the_same_with_the_product_settled_to_a_lower_form_which_the_rates_do_not_use_eV": {"r²SCAN+rVV10": 0.1, "rev-vdW-DF2": 0.02, "optB88-vdW": 0.02, "spread": "0.08 eV (80%)"}, "vibrations": "calculated", "log10_rate_per_molecule_per_second": {"r²SCAN+rVV10": [-1.4, -0.8, -0.4], "rev-vdW-DF2": [-1.6, -1.0, -0.5], "optB88-vdW": [-0.6, -0.1, 0.2], "spread": [1.0, 0.9, 0.7]}, "notes_on_the_results": {"doubts": ["The layer is crowded, in that its weakest molecule gains 0.3 eV less than a lone one in r²SCAN+rVV10. Any one molecule's loss can relieve that, so a fast loss may only thin the layer."]}}}, "bare HfO₂": {"form": "a layer of SiC₃H₉ and C₂H₆N from SiMe₃(NMe₂), held by Si–O bonds (SiMe₃(NMe₂) → SiC₃H₉* + C₂H₆N*)", "doubts": ["Some of these results are doubtful; see the notes after them."], "molecules_in_the_cell": 1, "molecules_per_nm2": 0.8, "height_Å": 3.9, "bonds_to_the_face_of_its_largest_fragment": {"Si–O": {"for_each_molecule": 1.0, "mean_Å": 1.68}}, "share_of_the_face_hidden_from_above": 0.43, "widest_opening_from_above_Å": 6.2, "notes_on_the_results": {"doubts": ["The layer that we call full hides 43% of the face, not counting the face's own groups, and has an opening 6.2 Å wide. One more molecule can be added, and only our criterion on its energy stops the layer there.", "Its first molecule's energy is -2.20 eV in r²SCAN+rVV10, where the separate calculation of its reactions on the clean face gave -2.64, at another site or in another pose or cell."]}}}, "precursor_on_a_full_layer": {"bare HfO₂": {"cell": "1.19 nm², with 115 atoms in the slab and its layer, 1×1 k-points and a cutoff of 540 eV", "not_searched": ["The products of scission of its Hf–NMe₂ bond were only the bound precursor, with a bridging ligand."], "whole_molecule": {"held_by": "bonding of its Hf to the face's O and bonding of its N to the face's Hf", "shortest_distances_Å": {"its N to the face's Hf": 2.37, "its Hf to the face's O": 2.21}, "height_of_its_Hf_above_the_undisturbed_layer's_highest_heavy_atom_Å": -1.4, "bader_charge_of_the_bound_molecule_e": 0.11, "binding_energy_eV": {"r²SCAN+rVV10": -2.08, "rev-vdW-DF2": -1.45, "optB88-vdW": -1.94, "HSE06-D3(BJ)": -2.11, "ωB97M-V": -2.38, "spread": "0.93 eV (45%)"}, "vibrations": "estimated", "desorption": {"log10_prefactor_per_second_at_250_C": 24.6, "log10_rate_constant_per_second": {"r²SCAN+rVV10": [1.5, 6.0, 8.9], "rev-vdW-DF2": [9.0, 12.0, "at once"], "optB88-vdW": [3.2, 7.3, 10.0], "HSE06-D3(BJ)": [1.1, 5.6, 8.7], "ωB97M-V": [-2.1, 3.0, 6.5], "spread": [11.1, 9.0, null]}}}, "fastest_reaction_by_r²SCAN+rVV10_at_250_C": {"equation": "O–[C₃H₉Si]* + Hf(NMe₂)₄ → O–Hf(NMe₂)₃* + [C₃H₉Si]NMe₂, where the inhibitor's group is in square brackets", "doubts": ["Some of these results are doubtful; see the notes after them."], "sort": "an attack across the Si–O bond that anchors the inhibitor", "lengths_at_its_top_Å": {"Si–O, parting": 2.11, "Si–N, forming": 1.88, "Hf–O, forming": 2.35}, "barrier_eV": {"r²SCAN+rVV10": 1.36, "rev-vdW-DF2": 1.18, "optB88-vdW": 1.25, "HSE06-D3(BJ)": 1.32, "ωB97M-V": 1.37, "spread": "0.19 eV (14%)"}, "reaction_energy_with_the_by_product_in_the_gas_eV": {"r²SCAN+rVV10": -1.21, "rev-vdW-DF2": -0.91, "optB88-vdW": -1.07, "HSE06-D3(BJ)": -1.24, "ωB97M-V": -1.33, "spread": "0.42 eV (35%)"}, "desorption_barrier_of_the_by_product_eV": {"r²SCAN+rVV10": 0.92, "rev-vdW-DF2": 0.76, "optB88-vdW": 1.04, "HSE06-D3(BJ)": 1.06, "ωB97M-V": 1.08, "spread": "0.32 eV (35%)"}, "vibrations": "calculated and estimated", "log10_prefactor_per_second_at_250_C": 12.0, "notes_on_the_results": {"doubts": ["Other bonds changed too, or an inhibitor was pushed up, and the energies include that."]}}, "log10_rate_of_the_fastest_reaction_per_site_per_second": {"r²SCAN+rVV10": [-4.3, -3.1, -4.0], "rev-vdW-DF2": [-7.0, -7.4, -7.6], "optB88-vdW": [-3.1, -3.4, -4.2], "HSE06-D3(BJ)": [-3.9, -2.4, -3.4], "ωB97M-V": [-4.4, -1.3, -1.6], "spread": [3.9, 6.1, 6.0]}}}, "precursor_on_a_layer_with_one_molecule_missing": {"W(110)": {"note": "These take the layer as given, though r²SCAN+rVV10 doesn't show it to stay at 150 or 250 or 350 °C.", "cell": "1.48 nm², with 126 atoms in the slab and its layer, 2×2 k-points and a cutoff of 510 eV", "not_searched": ["No further reaction was searched, since in the learned potential the precursor reacts freely with the face itself."], "whole_molecule": {"held_by": "bonding of its Hf to the face's W and bonding of its N to the face's W", "shortest_distances_Å": {"its Hf to the face's W": 2.97}, "height_of_its_Hf_above_the_undisturbed_layer's_highest_heavy_atom_Å": -2.2, "bader_charge_of_the_bound_molecule_e": -0.47, "binding_energy_eV": {"r²SCAN+rVV10": -2.35, "rev-vdW-DF2": -1.78, "optB88-vdW": -1.86, "spread": "0.57 eV (24%)"}, "vibrations": "estimated", "desorption": {"log10_prefactor_per_second_at_250_C": 25.2, "log10_rate_constant_per_second": {"r²SCAN+rVV10": [-2.1, 3.1, 6.6], "rev-vdW-DF2": [4.7, 8.7, 11.3], "optB88-vdW": [3.8, 7.9, 10.7], "spread": [6.8, 5.6, 4.7]}}}, "fastest_reaction_by_r²SCAN+rVV10_at_250_C": {"equation": "Hf(NMe₂)₄ → C₈H₂₃HfN₄* + H*, by C–H scission", "doubts": ["Some of these results are doubtful; see the notes after them."], "sort": "scission of one of its C–H bonds", "lengths_at_its_top_Å": {"C–H, parting": 1.37}, "barrier_eV": {"r²SCAN+rVV10": 0.35, "rev-vdW-DF2": 0.31, "optB88-vdW": 0.34, "spread": "0.04 eV (11%)"}, "top_eV": {"r²SCAN+rVV10": -2.0, "rev-vdW-DF2": -1.47, "optB88-vdW": -1.52, "spread": "0.53 eV (26%)"}, "vibrations": "estimated", "log10_prefactor_per_second_at_250_C": 13.7, "notes_on_the_results": {"doubts": ["Its saddle wasn't followed down to the reactants and the products."]}}, "log10_rate_of_the_fastest_reaction_per_site_per_second": {"r²SCAN+rVV10": [4.1, 4.1, 4.0], "rev-vdW-DF2": [4.1, 4.1, 3.8], "optB88-vdW": [4.1, 4.1, 4.0], "spread": [0.0, 0.0, 0.2]}}, "bare HfO₂": "The cell holds one molecule, so this is the clean surface."}, "comparison": {"about": "These are calculated steps on ideal slabs, and no forecast of whether or where a film grows, even where the methods agree. A rule that we built on such steps called 22 of 50 published cases of selective deposition rightly (44%), where always saying “no selectivity” gets 25. What follows comes from the same states as the rates above. The precursor's uptake is how often an empty site gains it for at least a second. Where the bound molecule stays that long, every collision is assumed to count, less any that a calculated saddle before that state turns back. Otherwise it's the collisions times the chance of its likeliest reaction that leaves its central atom there. It has a range where a product can fall back or carry that atom off, or where the whole molecule, if it ignored its neighbours, would fill most sites but leaves within a second, as the further step that uses that state up takes a second or no time. Where r²SCAN+rVV10 has a by-product leave within that second, its calculated exit is the further step, and gives no range. By our own criterion the inhibitor stays where a lone molecule takes the layer's form within 100 s at 100 Pa, and then can't return to the gas within a second. A form that loses an H to a metal, or an acidic one to a bare metallic nitride's N or a metal's adsorbed O (whose hop to the metal is assumed), stays instead unless it's over 0.2 eV uphill in free energy, with that H adsorbed or gone as H₂ at 0.1 Pa, and always where we lack the H's energy. The layer is then taken to be complete, unless heat removes one of its molecules, or takes one over the top of a scission on a metal (other than a β hydrogen's), within a second, which may only thin it, and the precursor then has no rate. Nor has it where a form that wouldn't last crosses such a top, or loses one of two fragments other than H, sooner than it returns to the gas. Otherwise, where no form stays the surface is taken to be clean, though a few molecules may still break there, and where only another form does, whose layer wasn't calculated, the precursor has no rate. A layer is full by our own cut-off on what a further molecule gains, and a missing molecule's site is as it was before the inhibitor came. Further bonds, cross-links and reactions of a molecule's leftover ligands are left out, and only a few sorts of loss were searched. A form that has given off a by-product is assumed not to return, though on a hydroxylated oxide it might, by taking a neighbouring OH's proton.", "the_inhibitor's_fate": {"W(110)": {"note": "These leave out a possible way of decomposing, which wasn't searched.", "r²SCAN+rVV10": ["thins or decomposes", "thins or decomposes", "thins or decomposes"], "rev-vdW-DF2": ["thins or decomposes", "thins or decomposes", "thins or decomposes"], "optB88-vdW": ["thins or decomposes", "thins or decomposes", "thins or decomposes"]}, "bare HfO₂": {"note": "These leave out its decomposition, which has no calculated rate.", "r²SCAN+rVV10": ["stays", "stays", "stays"], "rev-vdW-DF2": ["stays", "stays", "stays"], "optB88-vdW": ["stays", "stays", "stays"], "HSE06-D3(BJ)": ["stays", "stays", "stays"], "ωB97M-V": ["stays", "stays", "stays"]}}, "log10_of_the_precursor's_uptake_on_W(110)_over_that_on_bare HfO₂": {"without the inhibitor": {"r²SCAN+rVV10": [0.0, 0.0, 0.0], "rev-vdW-DF2": [0.0, 0.0, 0.0], "optB88-vdW": [0.0, 0.0, 0.0], "spread": [0.0, 0.0, 0.0]}}, "at_250_C": {"the inhibitor": "By r²SCAN+rVV10, on W(110) the inhibitor thins or decomposes, and on bare HfO₂ it stays. On W(110) heat breaks up a better-held molecule of the layer in very roughly 10^-11 s (C₅H₁₄NSi* → CH₂* + C₄H₁₂NSi*, -0.3 eV), though its fragments may rejoin. What that leaves can differ from the calculated gap. On W(110) H₂O removes a better-held molecule of the layer in about 10^1 s (C₅H₁₄NSi* + H₂O → SiMe₃(NMe₂) + OH*, +0.4 eV), which may only thin it, as it's crowded. What that leaves can differ from the calculated gap. On bare HfO₂ the layer that we call full hides only 43% of the face, not counting any groups of the face's own. On bare HfO₂ no rate is given for the layer's loss by heat or H₂O.", "without the inhibitor": "By r²SCAN+rVV10, on W(110) the precursor binds by 4.0 eV and stays, and is assumed to be taken up at every collision, which is an upper limit, as any barrier on its way in is left out. On bare HfO₂ the precursor binds by 3.9 eV and stays, and is assumed to be taken up at every collision, which is an upper limit, as any barrier on its way in is left out. On bare HfO₂ its bound state already has a bond far longer than in the gas, and so is partly reacted. Its calculated uptake is within tenfold on the two by all 3 methods. It's over 1 s⁻¹ on both by all 3 methods."}}, "run_times": {"about": "Measured hours of all the calculations that this pair draws on, most of which other records share. A card is a GPU.", "programs": ["dft", "dft", "PET-MAD-S 1.6.0", "simple-dftd3 1.7"], "r²SCAN+rVV10": {"core_hours": 1561.43}, "rev-vdW-DF2": {"core_hours": 109.7}, "optB88-vdW": {"core_hours": 112.92}, "HSE06-D3(BJ)": {"core_hours": 73.57, "card_hours": 0.01}, "ωB97M-V": {"core_hours": 317.65, "card_hours": 0.03}, "searches, and other runs": {"core_hours": 410.3, "card_hours": 0.21}}}